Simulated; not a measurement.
{"formula": "BaSrAuGe2Si", "space_group": "Fmmm", "property": "relaxed structure and formation energy", "method": {"name": "r²SCAN", "program": "dft", "known_error": "On alloys and other crystals with few anions or none in our tests, it missed measured formation enthalpies by 0.05 eV per atom and volumes by 1.5% on average. Its competing phases and elements may have used any of our builds. Put on one zero, their energies agreed within 0.13 meV per atom in nine of ten, but about one magnetic run in fifty ended in another state."}, "notes": ["A learned potential took the relaxation's first steps, and DFT finished it. No distortion of lower symmetry was looked for, except any that an order of spins or orbitals brings, so the crystal may be unstable against one.", "The values with spin–orbit coupling rest on a further run, with no atom moved. All the others leave it out.", "The hull is built from a list of measured and predicted phases of these elements, in the same method. Most of those were relaxed by a learned potential and then loosely by DFT, which in a few left the potential's cell as it was.", "In our tests the cohesive energies of 22 transition metals missed by 0.4 eV per atom on average, and a compound carries its elements' errors in proportion.", "The states at the Fermi level are averaged over about 0.1 eV.", "Our list of phases has no other structure of this formula, so none was compared."], "values": {"formation_energy_eV_per_atom": -0.709, "energy_above_hull_meV_per_atom": 8, "cohesive_energy_eV_per_atom": 3.99, "band_gap_eV": 0.0, "states_at_fermi_level_per_eV_per_atom": 0.15, "unenhanced_sommerfeld_coefficient_mJ_per_K2_per_mol_of_atoms": 0.35, "density_g_per_cm3": 6.35, "volume_Å3_per_atom": 25.95, "magnetic_order": "none", "formation_energy_with_spin_orbit_eV_per_atom": -0.718, "band_gap_with_spin_orbit_eV": 0.0, "states_at_fermi_level_with_spin_orbit_per_eV_per_atom": 0.15, "dimensions_of_bonding": 3, "is_polar": false, "nearest_neighbours_Å": {"Au–Si": 2.4, "Ge–Si": 2.43, "Sr–Au": 3.43, "Ba–Si": 3.45}, "neighbours": {"Ba": "2 Si at 3.45 Å, 8 Ge (4 at 3.46 and 4 at 3.50 Å) and 2 Au at 3.55 Å", "Sr": "4 Au at 3.43 Å, 4 Ge at 3.45 Å and 4 Si at 3.48 Å", "Au": "1 Si at 2.40 Å, 2 Ge at 2.57 Å, 4 Sr at 3.43 Å and 2 Ba at 3.55 Å", "Ge": "1 Si at 2.43 Å, 1 Ge at 2.54 Å, 1 Au at 2.57 Å, 2 Sr at 3.45 Å and 4 Ba (2 at 3.46 and 2 at 3.50 Å)", "Si": "1 Au at 2.40 Å, 2 Ge at 2.43 Å, 2 Ba at 3.45 Å and 4 Sr at 3.48 Å"}, "lowest_mixture_of_other_formulas": [{"formula": "Ba2AuGe3", "space_group": "Fmmm", "share_of_atoms": 0.5, "formation_energy_eV_per_atom": -0.731, "structure_is_from": "OQMD"}, {"formula": "Sr2AuSi3", "space_group": "Fmmm", "share_of_atoms": 0.333, "formation_energy_eV_per_atom": -0.692, "structure_is_from": "OQMD"}, {"formula": "Sr2AuGe3", "space_group": "Fmmm", "share_of_atoms": 0.167, "formation_energy_eV_per_atom": -0.722, "structure_is_from": "OQMD"}], "energy_above_that_mixture_meV_per_atom": 8}, "structure": {"cell": {"a": 8.629, "b": 9.68, "c": 14.914}, "sites": [["Ba", "8h", 0, 0.2498, 0], ["Sr", "8f", 0.25, 0.25, 0.25], ["Au", "8i", 0, 0, 0.1744], ["Ge", "16n", 0.2454, 0, 0.415], ["Si", "8i", 0, 0, 0.3352]], "relaxed_in": "r²SCAN", "before_relaxation": {"source": "a calculated one from the Open Quantum Materials Database", "space_group": "Fmmm", "cell": {"a": 8.716, "b": 9.658, "c": 15.072}, "sites": [["Ba", "8h", 0, 0.2505, 0], ["Sr", "8f", 0.25, 0.25, 0.25], ["Au", "8i", 0, 0, 0.1736], ["Ge", "16n", 0.2447, 0, 0.4148], ["Si", "8i", 0, 0, 0.3345]]}}, "notes_on_the_results": {"notes": ["The formation energy is relative to bcc Ba, fcc Sr (ferromagnetic in r²SCAN, unlike the real metal; the moments lower that metal by about 8 meV per Sr atom), fcc Au, diamond Ge and diamond Si.", "No moments survive from a start with parallel spins.", "It has no gap, as the valence and conduction bands overlap, by at least 0.69 eV.", "With spin–orbit coupling it has no gap, as the valence and conduction bands overlap by at least 0.66 eV. Without it there is none, as they overlap by at least 0.69 eV. The two overlaps come from different k-points, so a change in them needn't all be the coupling's."]}, "run_times": {"relaxation_and_ground_state": ["The learned potential PET-MAD, first guess at the structure, which DFT may not use (12 atoms): 18 s on 4 vCPUs (AMD EPYC).", "r²SCAN single point, 2 runs (12 atoms): 15 s (128 k-points, light settings) and 18 s (32 k-points, spin-polarised) on 4 vCPUs (AMD EPYC).", "r²SCAN single point, 2 runs (12 atoms): 10 s (128 k-points, spin-polarised, light settings) and 12 s (288 k-points) on 16 vCPUs (AMD EPYC).", "r²SCAN relaxation (12 atoms, 147 k-points, 6 steps): 17 s on 16 vCPUs (AMD EPYC).", "r²SCAN single point with band energies, 2 runs (12 atoms, 144 k-points): 17 s (bands at 137 k-points) and 35 s (bands at 419 k-points) on 16 vCPUs (AMD EPYC).", "r²SCAN single point with band energies, 2 runs (12 atoms, 144 k-points): 23 s (bands at 17 k-points) and 30 s (bands at 26 k-points) on 4 vCPUs (AMD EPYC).", "r²SCAN single point with density of states (12 atoms, 75 k-points, 600-point k-mesh for the density of states): 13 s on 16 vCPUs (AMD EPYC).", "r²SCAN+SOC single point with density of states (12 atoms, 75 k-points, 600-point k-mesh for the density of states): 38 s on 16 vCPUs (AMD EPYC).", "r²SCAN+SOC single point with band energies (12 atoms, 75 k-points, bands at 12 k-points): 17 s on 16 vCPUs (AMD EPYC).", "Together these used 49 vCPU-minutes."]}}